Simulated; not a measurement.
{"formula": "K3Cu3Th2S7", "space_group": "Cmcm", "property": "relaxed structure and ground state", "method": {"name": "LAK", "program": "VASP 6.6.1", "in_general": "The crystal is relaxed with density functional theory in VASP, a plane-wave PAW code, using LAK, a meta-GGA functional, with spin. DFT starts from a learned potential's guess (PET-MAD or PET-OMat) where that lies near the starting structure, and from the starting structure too where the guess goes far. A few collinear magnetic orders are tried wherever a moment survives, and the relaxation keeps the starting symmetry unless such an order lowers it. All this is at 0 K, for perfectly ordered crystals, without zero-point energy, spin–orbit coupling, a Hubbard U or long-range dispersion forces. VASP gives the energies, forces and stresses, and our own optimiser moves the atoms and the cell, with the stress corrected for the finite cutoff.", "caveats": ["Its structure was published in Pbcn, which lies within 0.1 Å of Cmcm, the group used here."]}, "notes": ["Thorium has no stable isotope, so this crystal is radioactive."], "structure": {"cell": {"a": 4.106, "b": 14.112, "c": 25.023}, "sites": [["K", "4c", 0, 0.0684, 0.25], ["K", "8f", 0, 0.4568, 0.562], ["Cu", "4c", 0, 0.3417, 0.25], ["Cu", "8f", 0, 0.262, 0.0362], ["Th", "8f", 0, 0.192, 0.642], ["S", "4c", 0, 0.7472, 0.25], ["S", "8f", 0, 0.1407, 0.5334], ["S", "8f", 0, 0.18, 0.1192], ["S", "8f", 0, 0.4343, 0.1723]], "relaxed_in": "LAK", "starting_structure": "a calculated one from the Materials Project", "before_relaxation": {"space_group": "Cmcm", "cell": {"a": 4.068, "b": 14.262, "c": 24.76}, "sites": [["K", "4c", 0, 0.0692, 0.25], ["K", "8f", 0, 0.4539, 0.5622], ["Cu", "4c", 0, 0.3406, 0.25], ["Cu", "8f", 0, 0.2633, 0.0376], ["Th", "8f", 0, 0.1908, 0.6419], ["S", "4c", 0, 0.7488, 0.25], ["S", "8f", 0, 0.1426, 0.5326], ["S", "8f", 0, 0.1825, 0.12], ["S", "8f", 0, 0.4334, 0.1726]]}}, "values": {"volume_Å3_per_atom": 24.17, "density_g_per_cm3": 4.56, "formation_energy_eV_per_atom": -1.583, "band_gap_eV": 1.74, "least_direct_gap_eV": 1.74, "magnetic_order": "none"}, "measured": ["Measured at an unlisted temperature, in space group Pbcn: a = 4.051 Å, b = 14.023 Å and c = 24.633 Å (Selby et al., Inorganic Chemistry, 2005; COD 4309517). The relaxed volume is 3.6% larger. The relaxed crystal is more symmetric than the measured one: its cell's shape differs by strains of up to 0.6%, and its atoms are displaced by up to 0.05 Å. The measured crystal has twice as many atoms in its primitive cell."], "notes_on_the_results": {"notes": ["Relaxed K₃Cu₃Th₂S₇: space group Cmcm, 30 atoms in the primitive cell, 24.17 Å³ per atom, 4.56 g/cm³", "Neighbours: K1 has 8 S (2 at 3.25, 4 at 3.40 and 2 at 3.63 Å). K2 has 7 S (3 at 3.16, 2 at 3.39 and 2 at 3.44 Å) and 1 K at 3.33 Å. Cu1 has 4 S (2 at 2.34 and 2 at 2.45 Å) and 4 Th at 3.43 Å [CuS₄ tetrahedron, angles 108 to 114°]. Cu2 has 4 S (1 at 2.38, 1 at 2.44 and 2 at 2.47 Å), 2 Cu at 2.76 Å and 2 Th at 3.41 Å [CuS₄ tetrahedron, angles 106 to 112°]. Th has 6 S at 2.79 to 2.83 Å and 4 Cu (2 at 3.41 and 2 at 3.43 Å) [ThS₆ octahedron, angles 86 to 96°]. S1 has 2 Cu at 2.45 Å (114° apart), 2 Th at 2.83 Å and 2 K at 3.25 Å. S2 has 3 Cu (1 at 2.44 and 2 at 2.47 Å), 1 Th at 2.81 Å and 4 K (2 at 3.39 and 2 at 3.44 Å). S3 has 1 Cu at 2.38 Å, 2 Th at 2.79 Å and 3 K (2 at 3.16 and 1 at 3.63 Å). S4 has 1 Cu at 2.34 Å, 2 Th at 2.82 Å and 3 K (1 at 3.16 and 2 at 3.40 Å). The shortest K–Cu distance is 3.69 Å.", "Formation energy: −1.583 eV per atom, from bcc K (space group Im-3m), fcc Cu (space group Fm-3m), fcc Th (space group Fm-3m) and orthorhombic S₈ (space group Fddd).", "Magnetism: no moments survive from a start with parallel spins.", "Band gap (LAK): 1.74 eV, direct, at the zone-boundary point k = (0, 1, 0). Here k is in the reciprocal axes of the conventional cell."]}, "run_times": {"this_calculation": ["The learned potential PET-MAD, first guess at the structure, which DFT may not use (30 atoms): 20 s on 4 vCPUs (AMD EPYC).", "VASP, LAK single point (30 atoms, 12 k-points, spin-polarised, light settings): 26 min on 4 vCPUs (AMD EPYC).", "VASP, LAK single point (30 atoms, 40 k-points): 16 min on 16 vCPUs (AMD EPYC).", "The learned potential PET-OMat, finite-difference Hessian to precondition DFT's relaxation (30 atoms): 11 s on 4 vCPUs (Intel Xeon).", "VASP, LAK relaxation (30 atoms, 12 k-points, 4 steps): 18 min on 16 vCPUs (Intel Xeon).", "VASP, LAK single point with band energies (30 atoms, 20 k-points, bands at 59 k-points): 56 min on 16 vCPUs (AMD EPYC).", "Together these used 26 vCPU-hours."]}}